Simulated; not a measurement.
{"fragment": "MoOBr4", "formula": "MoOBr4", "face": "Mo(321)", "about": "Part of a network of reactions for the thermal atomic layer deposition of Mo on itself. The slab was cut from the crystal at rev-vdW-DF2's lattice (a = 3.149 Å), and is 8.2 Å thick, with its lowest 45% of atoms held. It has narrow (110) terraces, between close-packed steps. In rev-vdW-DF2's tests of this slab with Cl, CO and an adatom, a finer k-mesh than the energies' moved an energy of adsorption by up to 0.02 eV (0.9%), a wider cell (where the site was the same) by 0.010 eV (0.5%), and more held layers by 0.007 eV (0.4%), where the percentages are of those energies' mean size.", "method": "Plane-wave PAW DFT. rev-vdW-DF2 made the structures and vibrations, from starts that learned potentials proposed, and r²SCAN+rVV10, optB88-vdW and RPBE are single points on those structures. optB88-vdW is close kin to rev-vdW-DF2, so their agreement shows little, and RPBE has no dispersion, so it binds large fragments too weakly. A star marks what is adsorbed. Each fragment is alone in its cell on a clean face, where a film that grows is crowded and rough. Energies are electronic, with no zero-point energy unless they say so. The slab is Mo66, with its lowest 30 atoms held, in a cell of 1.11 nm² by 25 Å, with a dipole correction. Its k-mesh is 2×2 shifted for structures and 3×3 for energies, which are extrapolated from a Gaussian smearing of 0.2 eV. Each energy had a search for lower electronic states. rev-vdW-DF2's also tested for a magnet, and the other methods have spin only where it found one. Free molecules and solids were relaxed in rev-vdW-DF2 too, in cells and meshes of their own, and each method has one cutoff for them and the slab. Atoms count as bonded within 1.22 times the sum of their covalent radii plus 0.1 Å, and hollows of different stacking aren't told apart. Wavenumbers are with the slab held still, so by the reduced mass the stretch of a bond to one of its atoms is too low, by up to about half where that atom is much the lighter.", "search": "The learned potential PET-MAD relaxed 112 starts, which were made by docking it at random sites. It then tried 96 changes to the lowest. Another learned potential relaxed 144 more starts. DFT relaxed 4 of the proposed structures.", "known_errors": ["Against 9 binding energies of H, O and small molecules on Ru, Rh and Ir, derived from measurements, the mean absolute error was 0.33 eV (29% of the mean size) in rev-vdW-DF2, 0.49 (43%) in r²SCAN+rVV10, 0.33 (29%) in optB88-vdW and 0.29 (25%) in RPBE. In rev-vdW-DF2, all of them were too strong. RPBE's error is mostly that of NH₃ and two alkanes, which it binds too weakly or not at all. In rev-vdW-DF2, 7 differences between them of over 0.2 eV (0.61 on average) were 25% off, and 100% had the right sign. So rev-vdW-DF2 missed our pass mark (0.2 eV and 25%, with differences under 50% off and 85% right in sign). Trends between faces are barely tested. No measured case had a halogen, a precursor or a large ligand, or was on Mo or a compound.", "In all 26 whole reactions that were checked against tabulated enthalpies (of metal halides, carbonyls and RuO₄), all four methods put the way from the gaseous precursor to the film too far uphill, by a mean 1.6 to 1.9 eV a molecule (47% to 57% of the mean size). Their spread doesn't show this error, and how it's shared among the steps is unknown.", "A random 75 early fragments were searched again, about three times as hard and from another seed. In rev-vdW-DF2 that found a state over 0.1 eV lower (3% of a mean formation energy) in 6 of them, by at most 0.8 eV. The larger ones among them had had about 50 to 65 starts on PET-MAD, where later ones have 112."], "first_starts_that_became_something_else_on_PET-MAD": {"MoOBr* + 3 Br*": 38, "MoOBr2* + 2 Br*": 37, "MoOBr3* + Br*": 21, "MoO* + 4 Br*": 4, "others": 3}, "adsorption_energy_eV": {"reaction": "MoOBr4(g) → MoOBr4*", "rev-vdW-DF2": -6.6, "r²SCAN+rVV10": -7.34, "optB88-vdW": -6.51, "RPBE": -4.45, "range": "2.89 eV, 46% of their mean size (0.83 eV without RPBE)", "signs": "agree"}, "formation_energy_eV": {"reaction": "Mo(solid) + 4 HBr(g) + H2O(g) → MoOBr4* + 3 H2(g)", "rev-vdW-DF2": -7.64, "r²SCAN+rVV10": -8.3, "optB88-vdW": -7.92, "RPBE": -5.4, "range": "2.90 eV, 40% of their mean size (0.66 eV without RPBE)", "signs": "agree"}, "desorption": {"about": "Whole, by detailed balance with an ideal gas, assuming that every collision sticks with no barrier, on 15 sites a nm². It may react sooner. The adsorbate's atoms vibrate harmonically on a rigid slab, with imaginary modes and those under 50 cm⁻¹ raised to that, which understates the entropy of what is loosely bound.", "°C": [200, 300, 400], "rev-vdW-DF2_zero_point_change_on_adsorbing_eV": -0.01, "free_energy_of_adsorption_at_10_Pa_eV": {"rev-vdW-DF2": [-5.22, -4.95, -4.68], "r²SCAN+rVV10": [-5.97, -5.69, -5.42], "optB88-vdW": [-5.13, -4.86, -4.59], "RPBE": [-3.08, -2.8, -2.53]}, "log10_rate_constant_per_s": {"rev-vdW-DF2": [-52.1, -40.0, -31.5], "r²SCAN+rVV10": [-60.0, -46.5, -37.1], "optB88-vdW": [-51.1, -39.2, -30.8], "RPBE": [-29.2, -21.1, -15.4], "range": [30.8, 25.4, 21.7], "range_without_RPBE": [8.9, 7.3, 6.3]}}, "in_rev-vdW-DF2": {"bonded": "Mo to 3 Mo; Br to 3 Mo (×2); Br to 2 Mo; O to 2 Mo", "bonds_to_the_slab_Å": {"Mo1–Mo(s)": [2.57, 2.57, 3.02], "Br2–Mo(s)": [2.7, 2.85, 2.88], "Br3–Mo(s)": [2.69, 2.72, 3.08], "Br5–Mo(s)": [2.61, 2.74], "O6–Mo(s)": [2.0, 2.13]}, "own_bonds_Å": {"Mo1–Br2": 2.93, "Mo1–Br3": 2.66, "Mo1–Br4": 2.53, "Mo1–Br5": 2.73, "Mo1–O6": 2.02}, "bader_charge_e": -1.94, "bader_charges_e": {"Mo1": 1.03, "Br2": -0.52, "Br3": -0.46, "Br4": -0.5, "Br5": -0.45, "O6": -1.04}, "work_function_eV": {"clean": 4.45, "with_it": 5.21}, "d_band_centre_of_the_bonded_atoms_when_clean_eV": -0.19, "largest_move_of_a_slab_atom_Å": 0.23, "wavenumbers_cm-1": "24 41 54 61 69 82 91 108 109 122 137 142 161 195 243 285 449 464", "structure_Å": "Mo1 0.00 0.00 1.64; Br2 -2.84 -0.60 1.30; Br3 0.36 -2.61 1.29; Br4 -0.50 -0.56 4.06; Br5 0.11 2.62 2.41; O6 2.00 0.31 1.59; Mo(s) -1.76 0.99 -0.60; Mo(s) 0.18 -0.88 -0.76; Mo(s) 1.25 1.65 0.12; Mo(s) -2.77 -1.44 -1.46; Mo(s) -4.83 -2.21 0.03; Mo(s) -0.81 -3.35 -1.47; Mo(s) 2.19 -2.83 -0.71; Mo(s) -0.83 3.36 0.09; Mo(s) 3.10 -0.41 0.09"}, "doubts": ["Some of these results are doubtful; see the notes after them."], "notes_on_the_results": {"doubts": ["In DFT 3 of its 4 starts didn't stay whole, and the lowest of those became MoOBr* + 3 Br*, so this minimum may be a high and short-lived one, whose energy is no guide to how strongly the face binds it."]}, "run_times": ["a search for a fragment's poses with the learned potential PET-MAD (72 atoms): 682 s on 16 vCPUs (AMD EPYC).", "relaxations with a learned potential, and not DFT (72 atoms): 24 s on one shared H100.", "rev-vdW-DF2 relaxation of a slab, 5 runs (66 to 72 atoms): 29 to 1,287 s each on 16 vCPUs (AMD EPYC, Intel Xeon).", "rev-vdW-DF2 single point on a slab, with a search for lower electronic states, 3 runs (66 to 72 atoms): 16 to 2,502 s each on 16 vCPUs (AMD EPYC, Intel Xeon).", "r²SCAN+rVV10 single point on a slab, with a search for lower electronic states, 2 runs (66 to 72 atoms): 117 to 552 s each on 16 vCPUs (AMD EPYC, Intel Xeon).", "optB88-vdW single point on a slab, with a search for lower electronic states, 2 runs (66 to 72 atoms): 36 to 46 s each on 16 vCPUs (AMD EPYC).", "RPBE single point on a slab, with a search for lower electronic states, 2 runs (66 to 72 atoms): 34 to 61 s each on 16 vCPUs (AMD EPYC).", "rev-vdW-DF2 force constants of an adsorbate by finite differences in the DFT code (72 atoms): 627 s on 16 vCPUs (Intel Xeon)."]}